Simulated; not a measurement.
{"formula": "Pd5Pt", "space_group": "Cmmm", "property": "orbital make-up of the electronic states", "method": {"name": "r²SCAN, with Löwdin's projections of the states", "program": "our DFT code", "known_error": "In our tests on 61 crystals, our DFT code and VASP agreed within 0.05 eV on a centre and 1 point on a share nine times in ten, but another choice of orbitals often changes a share by 10 to 60% of itself, and typically moves a centre by 0.1 eV, or by 0.3 for an early metal's d and 0.7 for a metal's p."}, "notes": ["Our DFT code projects the states on free atoms' orbitals, made orthogonal by Löwdin's method, and our own script averages over energy, so counts and shares are approximate.", "A shell's centre is the mean energy of the middle 80% of its filled states, over all its element's atoms, and its marks are the means around their 10% and 90% points. Its count includes its share of the bonds, so a formally empty shell has one too.", "Energies are from the Fermi level, and states are counted down to −12 eV. A shell may have gaps between its marks, so its centre is a mean and needn't be a level. Weight in a distant band can pull a mark far out, and the centre too.", "Densities of states are of both spins, and are converged to about 5%, except beside narrow peaks and in dips. Those at the Fermi level are averaged over about 0.1 eV, so beside a steep edge they take in its tail.", "The rest of the states lies in shells that aren't named, such as most elements' outer s, or in no orbital, as between the atoms. Most metals' empty p shells aren't projected on, so their neighbours' counts and shares take in part of that weight.", "These states are calculated without spin–orbit coupling, which would split Pt 5d.", "The remaining notes are on the crystal's structure and ground state.", "The magnetic orders were compared without spin–orbit coupling, which is strong on Pt, and can change which is lowest."], "caution": "The crystal's structure or ground state is in some doubt; see the notes after the results.", "structure": {"cell": {"a": 3.908, "b": 11.779, "c": 3.912}, "sites": [["Pd", "2a", 0, 0, 0], ["Pd", "4i", 0, 0.3339, 0], ["Pd", "4j", 0, 0.1669, 0.5], ["Pt", "2c", 0.5, 0, 0.5]], "relaxed_in": "r²SCAN", "starting_structure": "a calculated one from the Alexandria database"}, "values": {"filled_shells": {"Pd 4d": {"electrons_per_atom": 9.2, "centre_eV": -2.67, "lower_mark_eV": -4.9, "upper_mark_eV": -0.6}, "Pt 5d": {"electrons_per_atom": 8.9, "centre_eV": -2.99, "lower_mark_eV": -5.1, "upper_mark_eV": -0.5}}, "states_at_the_fermi_level_per_eV_per_atom": 1.44, "mean_states_per_eV_per_atom_in_ranges_from_the_fermi_level": {"−1.5 to 0 eV": 1.69, "−0.3 to 0 eV": 1.57, "0 to 0.3 eV": 1.18, "0 to 1.5 eV": 0.49}, "shares_at_the_fermi_level_percent": {"Pd 4d": 78, "Pt 5d": 17, "the rest": 5}, "states_at_the_fermi_level_per_eV_per_atom_of_its_element": {"Pd 4d": 1.34, "Pt 5d": 1.47}}, "ground_state": {"method": "r²SCAN", "program": "our DFT code", "energy_above_hull_meV_per_atom": 4, "magnetic_order": "ferromagnetic"}, "notes_on_the_results": {"notes": ["Within 1.5 eV of the Fermi level the density of states, per eV and atom and averaged over about 0.1 eV, is highest (2.03) at −0.40 eV. Within 1.5 eV of the Fermi level it is lowest (0.21) at +0.95 eV.", "The remaining notes are on the crystal's structure and ground state.", "DFT often gives a metal weak moments that the real one lacks, so this one's may not be real."]}, "run_times": {"this_property": ["Our DFT code, r²SCAN single point with density of states, 2 runs (6 atoms, 5,508-point k-mesh for the density of states, spin-polarised): 47 s (900 k-points) and 1.9 min (3,150 k-points) on 16 vCPUs (AMD EPYC)."]}}